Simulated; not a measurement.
{"formula": "Ge3N4", "space_group": "P6_3/m", "property": "relaxed structure and ground state", "method": {"name": "r²SCAN+D4", "program": "dft", "in_general": "The crystal is relaxed with density functional theory in a plane-wave PAW code, using r²SCAN+D4, with spin. That is r²SCAN, a meta-GGA functional, with the D4 correction for dispersion forces. DFT starts from a learned potential's guess (PET-MAD or PET-OMat) where that lies near the starting structure, and from the starting structure too where the guess goes far. A few collinear magnetic orders are tried wherever a moment survives, and the relaxation keeps the starting symmetry unless such an order lowers it. All this is at 0 K, for perfectly ordered crystals, without zero-point energy, spin–orbit coupling or a Hubbard U. D4 adds an attraction between pairs of atoms, whose strength goes by their elements, their numbers of neighbours and their estimated charges, and a term for triples. For many elements the pairs' strength can change abruptly with the number of neighbours, which put steps of up to 40 meV per atom in the energies of their measured crystals as we scaled the cells. Such steps turned up with Be, Na, Mg, K, Ca, Cr, Mn, Fe, Co, Ni, Rb, Sr, Tc, Ru, Pd, In, Sn, Cs, Ba, Eu, Re, Os, Tl and Pb, though seldom with some of them. Smaller ones, of up to about 7 meV per atom, also turned up with some of the other elements, most often Mo and W."}, "values": {"volume_Å3_per_atom": 12.24, "density_g_per_cm3": 5.31, "formation_energy_eV_per_atom": -0.226, "band_gap_eV": 2.75, "least_direct_gap_eV": 2.75, "magnetic_order": "none"}, "structure": {"cell": {"a": 8.024, "c": 3.074}, "sites": [["Ge", "6h", 0.1708, 0.4063, 0.25], ["N", "2c", "1/3", "2/3", 0.25], ["N", "6h", 0.3305, 0.3031, 0.25]], "relaxed_in": "r²SCAN+D4", "starting_structure": "a calculated one from the Materials Project", "before_relaxation": {"space_group": "P6_3/m", "cell": {"a": 8.051, "c": 3.084}, "sites": [["Ge", "6h", 0.1709, 0.4063, 0.25], ["N", "2c", "1/3", "2/3", 0.25], ["N", "6h", 0.3304, 0.3031, 0.25]]}}, "notes_on_the_results": {"notes": ["Relaxed Ge₃N₄: space group P6_3/m, 14 atoms in the primitive cell, 12.24 Å³ per atom, 5.31 g/cm³", "Neighbours: Ge has 4 N (3 at 1.83 and 1 at 1.84 Å) [GeN₄ tetrahedron, angles 105 to 114°]. N1 has 3 Ge at 1.83 Å. N2 has 3 Ge (2 at 1.83 and 1 at 1.84 Å). The shortest Ge–Ge distance is 3.07 Å.", "Formation energy: −0.226 eV per atom, from Ge (space group Fd-3m) and N₂ molecules.", "Magnetism: no moments survive from a start with parallel spins.", "Band gap (r²SCAN+D4): 2.75 eV, direct, at Γ."]}, "run_times": {"this_calculation": ["r²SCAN+D4 single point, 2 runs (14 atoms): 7 s (72 k-points, spin-polarised) and 7 s (300 k-points) on 4 vCPUs (AMD EPYC).", "r²SCAN+D4 relaxation (14 atoms, 72 k-points, 5 steps): 7 s on 4 vCPUs (AMD EPYC).", "r²SCAN+D4 single point with band energies, 2 runs (14 atoms, 72 k-points): 4 s (bands at 3 k-points) and 9 s (bands at 68 k-points) on 4 vCPUs (AMD EPYC).", "Together these used 2.3 vCPU-minutes."]}}